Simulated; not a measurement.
{"formula": "YPtAs", "space_group": "P6_3/mmc", "property": "shifts of the vibrations at Γ with pressure", "method": {"name": "harmonic modes at Γ, from force constants by perturbation theory in r²SCAN, in cells with 2% less and more volume, with the shape and atoms relaxed", "program": "The DFT code, with our own scripts for the modes and their slopes", "known_error": "In our only test on a metal, Sb, the slope was nearly twice the measured one, while in 14 insulators without moments, half of 62 measured slopes, all under 10 cm⁻¹ per GPa, were met within 0.4."}, "notes": ["A Grüneisen parameter is −d ln ν/d ln V, and a slope is that times the frequency over the bulk modulus, both at zero pressure and 0 K.", "Under 50 cm⁻¹ neither a Grüneisen parameter nor a slope counts as a value, since a small error in the forces can change them much.", "In our tests, two codes' Grüneisen parameters differed by up to 0.15 for lines above 170 cm⁻¹, and mostly by up to 0.4 for those from 90 to 150, and none under 90 was compared. For a line near 90 cm⁻¹ that pressure softens fast, they were −5.9 and −4.4.", "In our tests on 20 non-magnetic metals in r²SCAN, 1.5 times the k-points along each axis changed the highest line's Grüneisen parameter by 3% or less in 18, and by 10 and 14% in the other two.", "The k-points can move a metal's low modes far: in our tests a denser mesh raised one by half in one metal, and made a large imaginary one real in another.", "The values leave out spin–orbit coupling."], "caution": "Some of these results are doubtful; see the notes after them.", "values": {"highest_mode_slope_cm-1_per_GPa": 3.2, "highest_mode_gruneisen_parameter": 1.68, "least_gruneisen_parameter_of_modes_from_50_cm-1": 1.4, "modes": [{"frequency_cm-1": 42, "symmetry": "E2g", "allowed_in": "Raman", "gruneisen_parameter": null, "slope_cm-1_per_GPa": null, "kinetic_energy_and_motion": "Pt 65%, As 19%, Y 17%"}, {"frequency_cm-1": 47, "symmetry": "E2u", "allowed_in": "neither Raman nor infrared", "gruneisen_parameter": null, "slope_cm-1_per_GPa": null, "kinetic_energy_and_motion": "Pt 60%, As 22%, Y 18%"}, {"frequency_cm-1": 55, "symmetry": "B2u", "allowed_in": "neither Raman nor infrared", "gruneisen_parameter": 2.1, "slope_cm-1_per_GPa": 1.0, "kinetic_energy_and_motion": "Pt 95%"}, {"frequency_cm-1": 65, "symmetry": "E1g", "allowed_in": "Raman", "gruneisen_parameter": 3.1, "slope_cm-1_per_GPa": 1.8, "kinetic_energy_and_motion": "Pt 80%, As 20%"}, {"frequency_cm-1": 69, "symmetry": "B1g", "allowed_in": "neither Raman nor infrared", "gruneisen_parameter": 1.7, "slope_cm-1_per_GPa": 1.0, "kinetic_energy_and_motion": "Pt 92%"}, {"frequency_cm-1": 70, "symmetry": "A1g", "allowed_in": "Raman", "gruneisen_parameter": 1.4, "slope_cm-1_per_GPa": 0.9, "kinetic_energy_and_motion": "Pt 96%"}, {"frequency_cm-1": 95, "symmetry": "A2u", "allowed_in": "infrared", "gruneisen_parameter": 2.4, "slope_cm-1_per_GPa": 2.0, "kinetic_energy_and_motion": "Pt 45%, As 33%, Y 22%"}, {"frequency_cm-1": 105, "symmetry": "B2u", "allowed_in": "neither Raman nor infrared", "gruneisen_parameter": 1.6, "slope_cm-1_per_GPa": 1.5, "kinetic_energy_and_motion": "As 77%, Y 22%"}, {"frequency_cm-1": 105, "symmetry": "E1u", "allowed_in": "infrared", "gruneisen_parameter": 2.8, "slope_cm-1_per_GPa": 2.6, "kinetic_energy_and_motion": "Y 94%"}, {"frequency_cm-1": 106, "symmetry": "E2u", "allowed_in": "neither Raman nor infrared", "gruneisen_parameter": 2.9, "slope_cm-1_per_GPa": 2.7, "kinetic_energy_and_motion": "Y 79%, Pt 21%"}, {"frequency_cm-1": 107, "symmetry": "B1g", "allowed_in": "neither Raman nor infrared", "gruneisen_parameter": 2.2, "slope_cm-1_per_GPa": 2.1, "kinetic_energy_and_motion": "As 76%, Y 18%"}, {"frequency_cm-1": 118, "symmetry": "E1u", "allowed_in": "infrared", "gruneisen_parameter": 3.2, "slope_cm-1_per_GPa": 3.4, "kinetic_energy_and_motion": "Y 78%, Pt 20%"}, {"frequency_cm-1": 118, "symmetry": "E2g", "allowed_in": "Raman", "gruneisen_parameter": 3.2, "slope_cm-1_per_GPa": 3.4, "kinetic_energy_and_motion": "Y 83%, Pt 15%"}, {"frequency_cm-1": 135, "symmetry": "A1g", "allowed_in": "Raman", "gruneisen_parameter": 1.4, "slope_cm-1_per_GPa": 1.7, "kinetic_energy_and_motion": "As 96%"}, {"frequency_cm-1": 147, "symmetry": "A2u", "allowed_in": "infrared", "gruneisen_parameter": 1.9, "slope_cm-1_per_GPa": 2.5, "kinetic_energy_and_motion": "Y 55%, As 45%"}, {"frequency_cm-1": 165, "symmetry": "B2u", "allowed_in": "neither Raman nor infrared", "gruneisen_parameter": 2.1, "slope_cm-1_per_GPa": 3.1, "kinetic_energy_and_motion": "Y 73%, As 23%"}, {"frequency_cm-1": 177, "symmetry": "A2u", "allowed_in": "infrared", "gruneisen_parameter": 2.34, "slope_cm-1_per_GPa": 3.6, "kinetic_energy_and_motion": "Y 99%"}, {"frequency_cm-1": 179, "symmetry": "B1g", "allowed_in": "neither Raman nor infrared", "gruneisen_parameter": 1.67, "slope_cm-1_per_GPa": 2.6, "kinetic_energy_and_motion": "Y 77%, As 21%"}, {"frequency_cm-1": 210, "symmetry": "E2u", "allowed_in": "neither Raman nor infrared", "gruneisen_parameter": 1.72, "slope_cm-1_per_GPa": 3.2, "kinetic_energy_and_motion": "As 78%, Pt 19%; stretches Pt–As"}, {"frequency_cm-1": 214, "symmetry": "E1g", "allowed_in": "Raman", "gruneisen_parameter": 1.61, "slope_cm-1_per_GPa": 3.0, "kinetic_energy_and_motion": "As 80%, Pt 20%; stretches Pt–As"}, {"frequency_cm-1": 214, "symmetry": "E1u", "allowed_in": "infrared", "gruneisen_parameter": 1.76, "slope_cm-1_per_GPa": 3.3, "kinetic_energy_and_motion": "As 78%, Pt 19%; stretches Pt–As"}, {"frequency_cm-1": 217, "symmetry": "E2g", "allowed_in": "Raman", "gruneisen_parameter": 1.68, "slope_cm-1_per_GPa": 3.2, "kinetic_energy_and_motion": "As 80%, Pt 20%; stretches Pt–As"}], "bulk_modulus_GPa": 114, "percent_change_of_axes_for_1_percent_of_volume": {"a": 0.2, "c": 0.61}}, "structure": {"cell": {"a": 4.268, "c": 15.354}, "sites": [["Y", "2a", 0, 0, 0], ["Y", "2b", 0, 0, 0.25], ["Pt", "4f", "1/3", "2/3", 0.1346], ["As", "4f", "1/3", "2/3", 0.6172]], "relaxed_in": "r²SCAN", "starting_structure": "a calculated one from the Materials Project"}, "ground_state": {"method": "r²SCAN", "program": "dft", "energy_above_hull_meV_per_atom": 0, "magnetic_order": "none"}, "notes_on_the_results": {"notes": ["If it's really a metal, free electrons largely hide the infrared lines.", "A separate calculation of its harmonic spectrum, by frozen waves, found no imaginary mode at its own wavevectors."]}, "run_times": {"this_property": ["r²SCAN relaxation in a fixed cell, 5 runs (12 atoms, 576 k-points): from 10 s (1 step) to 21 s (4 steps) on 16 vCPUs (AMD EPYC), summing to 80 s.", "r²SCAN DFPT Γ-point phonons with their ground state, 3 runs (12 atoms, 576 k-points): 11 to 13 min each on 16 vCPUs (AMD EPYC), summing to 36 min.", "Together these used 10 vCPU-hours."]}}